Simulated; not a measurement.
{"formula": "Y3NiAlS7", "space_group": "P6_3", "property": "surface energy and band edges", "of": {"face": "(1 0 -1 0)", "terminations": ["2 Ni, with S at 0.75 Å beneath it as cut", "2 S, with S at 0.30 Å, Y at 0.49 Å, YS at 1.09 Å, AlS at 1.97 Å, Y at 2.33 Å, S at 2.78 Å, S at 3.18 Å, S at 3.53 Å, S at 3.93 Å, Y at 4.38 Å, AlS at 4.74 Å, YS at 5.62 Å, Y at 6.22 Å, S at 6.41 Å, 2 S at 6.71 Å and 2 Ni at 7.50 Å beneath it as cut"]}, "method": {"name": "r²SCAN on a slab", "program": "dft"}, "notes": ["The cut breaks 10.2 Ni–S (2.42 to 2.51 Å) and 10.2 Y–S (2.76 to 2.99 Å) bonds per nm², for the two new faces together.", "The slab's two sides differ, so its energy and stress are their means, and any pair of numbers is in the order of the terminations.", "The slab is bare and stoichiometric. A learned potential (PET-OMat) chose its cut.", "The remaining notes are on the crystal's structure and ground state.", "r²SCAN can choose the wrong magnetic order, or give one to a crystal that really has none."], "caution": "Some of these results are doubtful; see the notes after them.", "structure": {"cell": {"a": 9.578, "c": 6.148}, "sites": [["Y", "6c", 0.1545, 0.3769, 0], ["Ni", "2a", 0, 0, 0.3337], ["Al", "2b", "1/3", "2/3", 0.4258], ["S", "2b", "1/3", "2/3", 0.7883], ["S", "6c", 0.0907, 0.5694, 0.2717], ["S", "6c", 0.1003, 0.2314, 0.5945]], "relaxed_in": "r²SCAN", "starting_structure": "a calculated one from the Materials Project", "slab": {"atoms": 72, "thickness_A": 24.9, "surface_cell": {"a": 6.15, "b": 9.58, "gamma": 90.0}}}, "values": {"mean_surface_energy_J_per_m2": null, "ionisation_energy_eV": null, "electron_affinity_eV": null}, "ground_state": {"method": "r²SCAN", "program": "dft", "energy_above_hull_meV_per_atom": 4, "magnetic_order": "antiferromagnetic"}, "notes_on_the_results": {"notes": ["Those differ slightly, which adds to the error of any difference between the runs, and can by itself fail a check.", "As cut, the slab has an electric field inside, from a polar cut or from charge that passes between its sides, and it wasn't relaxed. Another termination of this face needn't have one. Such a field tilts a slab's levels, and makes its energy depend on its thickness. So its figures are unreliable, and none is given as a value.", "The remaining notes are on the crystal's structure and ground state.", "Without a U, the gap in r²SCAN of a compound with moments on an open d shell can be several times too narrow."], "on_the_method": {"known_error": "None applies, since it gives no value."}}, "run_times": {"this_property": ["The learned potential PET-OMat, first guess at the structure, which DFT may not use (24 atoms): 12 s on 4 vCPUs (AMD EPYC).", "The learned potential PET-OMat, screening and relaxations of candidate slabs, 5 runs: from 55 s (at most 96 atoms, 1 face) to 6.2 min (at most 96 atoms, 12 faces) on 16 vCPUs, summing to 14 min.", "r²SCAN single point, 18 runs (spin-polarised): from 20 s (24 atoms, 54 k-points) to 22 min (72 atoms, 54 k-points, cell with vacuum) on 16 vCPUs, summing to 68 min.", "r²SCAN single point, 2 runs (120 atoms, 30 k-points, spin-polarised, cell with vacuum): 11 to 17 min each on 32 vCPUs (Intel Xeon).", "r²SCAN single point (24 atoms, 28 k-points, spin-polarised): 75 s on 4 vCPUs (Intel Xeon).", "r²SCAN relaxation in a fixed cell, 3 runs (spin-polarised, cell with vacuum): from 74 s (72 atoms, 16 k-points, 5 steps) to 3.9 min (48 atoms, 6 k-points, 7 steps) on 16 vCPUs, summing to 8.3 min.", "r²SCAN single point (72 atoms, 9 k-points, spin-polarised, cell with vacuum): 8.2 min on 32 vCPUs (Intel Xeon).", "r²SCAN relaxation in a fixed cell (48 atoms, 4 k-points, spin-polarised, cell with vacuum, 6 steps): 7.5 min on 16 vCPUs (Intel Xeon).", "r²SCAN single point with band energies, 2 runs (36 k-points, spin-polarised): 23 s (24 atoms, bands at 1 k-point) and 1.8 min (72 atoms, bands at 6 k-points, cell with vacuum) on 16 vCPUs.", "HSE06 single point with band energies (24 atoms, 36 k-points, bands at 3 k-points, spin-polarised): 2.7 min on 16 vCPUs (AMD EPYC).", "HSE06 single point (48 atoms, 9 k-points, spin-polarised, cell with vacuum): 34 min on 16 vCPUs (Intel Xeon).", "Together these used 56 vCPU-hours.", "These runs were for 7 cuts of its faces together."]}}